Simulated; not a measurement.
{"formula": "PrCo3Ga2", "space_group": "P6/mmm", "property": "altermagnetism and spin splitting", "method": {"name": "r²SCAN", "program": "our DFT code", "known_error": "Its classing of a given order agreed with a second analysis for all 137 antiferromagnets in our tests, so it is as sure as the calculated order and structure."}, "notes": ["The class leaves out the moments of the 4f electrons that are held in the core, and so holds only while those have no order of their own.", "The remaining notes are on the crystal's structure and ground state.", "Pr is calculated as trivalent, with its 4f electrons held in the core, so their moment and levels are left out. Its PAW file is pslibrary's, regenerated with an added f projector that was set by agreement with VASP.", "r²SCAN puts the magnetic metals Cr, Fe and Co too low in energy beside many of their compounds, so one that has been made can seem unstable, most of all where that element is among its competing phases.", "r²SCAN can give a metal moments that are too large, or that the real one lacks, and can choose the wrong order."], "values": {"is_altermagnet_without_4f_moments": false, "largest_spin_moment_within_a_sphere_without_4f_moments_μB": 1.85}, "structure": {"cell": {"a": 8.956, "c": 4.017}, "sites": [["Pr", "1a", 0, 0, 0], ["Pr", "2d", "1/3", "2/3", 0.5], ["Co", "3f", 0.5, 0, 0], ["Co", "6l", 0.1833, 0.3666, 0], ["Ga", "6k", 0.3061, 0, 0.5]], "relaxed_in": "r²SCAN", "starting_structure": "a calculated one from the Materials Project"}, "ground_state": {"method": "r²SCAN", "program": "our DFT code", "energy_above_hull_meV_per_atom": 164, "magnetic_order_without_4f_moments": "antiferromagnetic"}, "notes_on_the_results": {"notes": ["In the calculated order, spins are parallel out to 2.84 Å, and opposed in all of the Co1–Co1 pairs at 4.02 Å and in half of the Co2–Co2 pairs at 4.02 Å. An element's sites are numbered as they come in the structure. The real crystal's pattern can be another.", "It isn't an altermagnet, since a translation takes one spin's atoms to the other's, which makes the two spins' bands the same at every k-point. None of the orders that were searched is one.", "The remaining notes are on the crystal's structure and ground state.", "Another structure of this formula, one built by analogy with a form of CeCo₃Ga₂, in space group P-62m, lies 22 meV per atom below the crystal."]}}